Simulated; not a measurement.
{"material": "amorphous SiO₂/largely crystalline HfO₂ with an oxide layer of 50% Pr and 50% W", "family": "dipole layers between amorphous silica and largely crystalline hafnia", "design": {"dopant": "Pr", "codopant": "W", "share": 50}, "added_cations_1e14_per_cm2": {"Pr": 3.63, "W": 3.63}, "method": "Learned potentials made this structure. NEP89 quenched the two films, and PET-MAD relaxed them, and then, with every mass set to 25 u, melted the middle of the stack at 5000 K, held it at 3200 K for 4.5 ps, cooled it to 1400 K in 9 ps and then to 100 K, and relaxed it. r²SCAN in our DFT code at 500 eV (PAW, Γ point, dipole correction) then relaxed it for up to 12 steps, towards 0.12 eV/Å. Atoms tagged 0 stayed where the potentials put them, and those tagged 2 moved as one body. The undoped stacks' and crystalline oxides' values were calculated beforehand in our DFT code, with the same PAW files. A threshold shift is the vacuum step of a blank, which is the same stack with a layer of HfO₂, less this stack's. The learned potential is poor for open 4f shells, so it melted La in place of Pr, and only the DFT relaxation tells the two apart. There Pr is trivalent, with its 4f electrons held in the core, so their levels are left out of the gap.", "check_against_measurements": "This method missed its check: for six elements, differences between mean shifts were 0.32 V off, where 0.25 was allowed and predicting no change gives 0.44. That supports a large change's direction, and not its size. The other quantities are unchecked. No measured shift was compared for Pr. No measured shift was compared for W.", "limits": "There is no silicon channel, gate metal or fixed charge, and the layer was put at the interface by hand. The potentials have no explicit long-range electrostatics. PET-MAD's energies favour large dipoles more than r²SCAN's do, so it probably exaggerates differences between layers. The slab's free faces can set its gap. The melt's height is fixed by an assumed volume for each oxide, which the added thickness mostly repeats.", "note": "This is one small glass. Its step scatters from glass to glass by 0.6 to 1.2 V, depending on the layer, so only the mean of many is a prediction. A state's shares are as our DFT code divides it among the atoms, and another division would give other shares.", "caution": "Some of these results are doubtful; see the notes after them.", "zero_of_the_shifts": "The blank only adds HfO₂ to HfO₂, which should shift nothing, yet its vacuum step lies 0.26 ± 0.05 V from that of the stack with no layer, for an unknown cause. So the zero of these shifts is unsure by about that much, and those from the blank were mostly more negative than the measured ones.", "threshold_shift_of_all_cells_V": {"mean": -0.408, "standard_error": 0.081, "cells": 127, "mean_from_the_stack_with_no_layer": -0.145}, "r2SCAN": {"vacuum_step_hafnia_less_silica_eV": -0.706, "slab_gap_eV": 2.791, "highest_filled_state_shares": {"Si": 0.0, "O": 0.94, "Hf": 0.02, "Pr": 0.02, "W": 0.01}, "lowest_empty_state_shares": {"Si": 0.0, "O": 0.36, "Hf": 0.04, "Pr": 0.01, "W": 0.58}, "threshold_shift_V": -0.899, "largest_force_left_eV_per_angstrom": 0.103, "dopants": {"Pr": {"effective_coordination_number": 5.25, "oxygen_bond_angstrom": 2.396, "share_of_its_oxygens_on_Si": 0.3, "share_of_its_oxygens_on_Hf": 0.5}, "W": {"effective_coordination_number": 4.62, "oxygen_bond_angstrom": 1.844, "share_of_its_oxygens_on_Si": 0.16, "share_of_its_oxygens_on_Hf": 0.53}}, "Si_O_Si_bridges": 44, "oxygens_on_one_Si": 8, "O_O_bonds": 0}, "structure_from_the_learned_potentials": {"cell_angstrom": [10.5, 10.5, 30.0], "elements": "Si Si O O Si O O Si O Si Si Si O O O O Si Si O O O O Si O O O O O Si O Si O O O O O Si O Si O Si O O O O O O O O O Si O Si Si Si Si O Si O O O O O Si Si O O O O O O Si O Hf O Hf O O O O O O O O O Hf O Hf Hf O O O O O O Hf Hf O Hf Hf O O O O O O Hf Hf O Hf Hf Hf O O Hf O Hf O O Hf O Hf O O Hf Hf O Hf O O O O O O Hf O O O O Hf O Hf O O O O O Pr O O Pr O O O W O O O O O O W O W Pr O O O Pr W", "tags": "01100001000110100010110101011010010101101011100000010111000111101101010122212111112121121221121211112112222111212221222222221211222111221122111111111111111111111111111111", "positions_angstrom": [[4.136, 7.156, 6.3], [7.303, 0.539, 11.091], [7.562, 2.046, 10.502], [8.192, 3.64, 8.618], [0.783, 10.255, 5.952], [3.46, 0.611, 8.984], [5.888, 6.121, 8.518], [4.386, 6.454, 11.704], [10.328, 5.417, 7.897], [1.398, 2.364, 6.445], [1.23, 7.497, 5.871], [7.323, 6.595, 12.748], [7.755, 9.67, 10.321], [1.045, 3.868, 6.021], [4.447, 2.55, 10.34], [9.166, 0.664, 8.817], [3.33, 0.616, 7.376], [4.938, 7.411, 8.915], [8.061, 5.307, 13.362], [4.761, 0.127, 6.837], [5.695, 8.89, 15.866], [8.783, 4.578, 10.821], [5.347, 4.935, 7.496], [3.177, 0.972, 11.635], [4.253, 4.158, 8.406], [6.166, 6.842, 17.575], [7.31, 9.97, 7.053], [0.669, 5.861, 10.019], [8.787, 8.435, 10.693], [4.71, 5.647, 6.181], [7.694, 3.616, 10.125], [0.608, 2.029, 7.826], [0.932, 1.259, 5.316], [1.027, 0.557, 10.01], [3.703, 7.352, 7.859], [3.866, 5.056, 11.012], [5.804, 9.42, 7.121], [6.263, 4.316, 10.32], [10.413, 4.558, 10.736], [8.168, 1.87, 6.671], [0.024, 1.572, 9.241], [9.794, 10.191, 6.548], [8.114, 0.616, 12.476], [5.714, 0.457, 11.375], [3.378, 7.19, 12.684], [0.265, 6.257, 5.428], [1.03, 7.616, 7.5], [5.348, 8.243, 6.053], [2.071, 10.156, 6.97], [5.714, 8.797, 8.625], [7.937, 3.423, 7.045], [0.113, 2.958, 10.156], [8.584, 0.428, 7.295], [2.541, 0.088, 10.388], [4.684, 4.07, 10.002], [2.228, 8.377, 12.767], [6.418, 3.913, 6.868], [10.377, 4.962, 6.334], [2.784, 7.264, 5.443], [4.618, 7.456, 10.464], [9.661, 9.065, 11.914], [5.766, 6.128, 12.503], [0.046, 8.319, 18.758], [0.256, 6.779, 8.665], [4.68, 1.668, 11.672], [7.909, 7.241, 11.378], [2.973, 2.084, 6.747], [9.666, 7.845, 9.407], [0.846, 8.879, 5.101], [0.457, 4.551, 12.237], [8.918, 4.305, 6.09], [9.475, 10.327, 12.926], [3.645, 0.247, 24.835], [10.265, 7.244, 23.372], [6.131, 1.995, 23.072], [8.942, 5.596, 20.759], [6.128, 5.494, 23.079], [6.114, 4.102, 17.624], [4.937, 0.374, 21.288], [1.694, 3.373, 17.58], [2.574, 0.172, 20.311], [0.498, 6.628, 16.75], [0.879, 8.993, 23.079], [7.348, 2.374, 19.866], [0.877, 5.495, 23.085], [1.837, 7.421, 18.087], [9.878, 3.809, 21.16], [2.352, 1.995, 24.464], [3.488, 1.863, 20.737], [8.893, 3.743, 24.84], [8.854, 2.0, 22.876], [4.714, 3.834, 21.235], [10.281, 0.144, 21.28], [3.607, 2.002, 22.88], [5.342, 8.95, 19.386], [10.264, 3.744, 23.369], [0.729, 3.817, 19.195], [8.418, 6.174, 16.018], [2.668, 2.905, 15.978], [9.086, 1.698, 20.63], [6.129, 8.994, 23.076], [2.601, 1.49, 14.517], [1.724, 5.661, 19.319], [3.605, 8.992, 22.883], [3.643, 3.744, 24.838], [8.851, 5.494, 22.883], [2.351, 5.493, 24.468], [6.104, 7.098, 19.633], [8.853, 2.697, 14.934], [9.546, 8.97, 20.405], [2.35, 8.993, 24.467], [3.801, 9.192, 20.761], [8.893, 0.247, 24.83], [8.892, 7.244, 24.842], [7.6, 8.993, 24.464], [10.089, 7.183, 21.29], [10.268, 0.245, 23.363], [6.452, 3.743, 24.889], [3.602, 5.494, 22.882], [7.602, 1.995, 24.46], [3.642, 7.244, 24.837], [5.017, 0.245, 23.365], [6.454, 0.246, 24.89], [1.202, 3.743, 24.896], [3.254, 5.529, 20.639], [7.6, 5.493, 24.467], [7.009, 5.309, 20.395], [5.938, 3.698, 19.622], [1.204, 0.245, 24.89], [1.202, 7.246, 24.899], [6.452, 7.245, 24.892], [4.665, 5.497, 19.127], [10.266, 2.085, 19.194], [2.274, 3.566, 20.565], [5.014, 3.744, 23.364], [8.854, 8.99, 22.881], [0.689, 0.256, 15.931], [4.839, 7.13, 21.252], [0.88, 1.996, 23.076], [5.014, 7.242, 23.366], [8.094, 8.52, 16.896], [9.271, 6.881, 17.66], [8.113, 7.483, 19.624], [2.775, 7.704, 19.899], [3.357, 6.229, 17.068], [6.609, 1.337, 15.134], [4.368, 3.994, 15.812], [6.372, 0.412, 18.608], [2.624, 9.408, 13.992], [9.589, 5.22, 18.862], [0.012, 5.773, 14.354], [5.776, 5.998, 15.396], [1.51, 3.953, 14.726], [2.475, 8.871, 16.808], [4.932, 5.402, 16.963], [5.02, 2.62, 12.904], [8.156, 10.358, 19.944], [0.23, 0.773, 12.886], [8.318, 0.912, 17.191], [4.701, 2.127, 19.163], [7.337, 7.736, 13.961], [2.332, 10.33, 15.668], [9.014, 10.102, 14.513], [8.32, 1.085, 15.45], [6.492, 3.721, 14.305], [0.924, 7.565, 13.243], [2.339, 9.159, 11.223], [3.286, 0.954, 16.766], [1.541, 2.529, 12.8], [6.915, 7.665, 15.8]]}, "structure_after_r2SCAN": {"cell_angstrom": [10.5, 10.5, 30.0], "elements": "Si Si O O Si O O Si O Si Si Si O O O O Si Si O O O O Si O O O O O Si O Si O O O O O Si O Si O Si O O O O O O O O O Si O Si Si Si Si O Si O O O O O Si Si O O O O O O Si O Hf O Hf O O O O O O O O O Hf O Hf Hf O O O O O O Hf Hf O Hf Hf O O O O O O Hf Hf O Hf Hf Hf O O Hf O Hf O O Hf O Hf O O Hf Hf O Hf O O O O O O Hf O O O O Hf O Hf O O O O O Pr O O Pr O O O W O O O O O O W O W Pr O O O Pr W", "tags": "01100001000110100010110101011010010101101011100000010111000111101101010122212111112121121221121211112112222111212221222222221211222111221122111111111111111111111111111111", "positions_angstrom": [[4.136, 7.156, 6.3], [7.308, 0.484, 11.08], [7.622, 2.026, 10.572], [8.192, 3.64, 8.618], [0.783, 10.255, 5.952], [3.46, 0.611, 8.984], [5.888, 6.121, 8.518], [4.468, 6.409, 11.702], [10.328, 5.417, 7.897], [1.398, 2.364, 6.445], [1.23, 7.497, 5.871], [7.435, 6.518, 12.677], [7.755, 9.638, 10.267], [1.045, 3.868, 6.021], [4.531, 2.517, 10.302], [9.166, 0.664, 8.817], [3.33, 0.616, 7.376], [4.938, 7.411, 8.915], [8.187, 5.216, 13.23], [4.761, 0.127, 6.837], [6.187, 8.87, 15.855], [8.852, 4.545, 10.783], [5.347, 4.935, 7.496], [3.175, 1.026, 11.597], [4.253, 4.158, 8.406], [6.696, 6.689, 17.405], [7.31, 9.97, 7.053], [0.706, 5.873, 10.0], [8.763, 8.382, 10.619], [4.71, 5.647, 6.181], [7.735, 3.588, 10.133], [0.608, 2.029, 7.826], [0.932, 1.259, 5.316], [1.049, 0.509, 9.972], [3.703, 7.352, 7.859], [3.926, 5.017, 11.013], [5.804, 9.42, 7.121], [6.31, 4.302, 10.31], [10.473, 4.546, 10.703], [8.168, 1.87, 6.671], [0.046, 1.546, 9.24], [9.794, 10.191, 6.548], [8.088, 0.459, 12.485], [5.711, 0.404, 11.306], [3.424, 7.113, 12.661], [0.265, 6.257, 5.428], [1.03, 7.616, 7.5], [5.348, 8.243, 6.053], [2.071, 10.156, 6.97], [5.714, 8.797, 8.625], [7.937, 3.423, 7.045], [0.191, 2.93, 10.158], [8.584, 0.428, 7.295], [2.572, 0.088, 10.369], [4.734, 4.044, 9.992], [2.369, 8.38, 12.716], [6.418, 3.913, 6.868], [10.377, 4.962, 6.334], [2.784, 7.264, 5.443], [4.658, 7.427, 10.466], [9.67, 8.964, 11.824], [5.851, 6.11, 12.49], [0.576, 8.183, 18.599], [0.256, 6.779, 8.665], [4.72, 1.641, 11.648], [7.909, 7.157, 11.254], [2.973, 2.084, 6.747], [9.643, 7.825, 9.331], [0.846, 8.879, 5.101], [0.55, 4.548, 12.183], [8.918, 4.305, 6.09], [9.51, 10.21, 12.842], [4.265, 0.069, 24.595], [10.885, 7.066, 23.132], [6.751, 1.817, 22.832], [9.494, 5.438, 20.54], [6.749, 5.316, 22.839], [6.64, 3.959, 17.337], [5.555, 0.199, 21.028], [2.128, 3.324, 17.331], [3.167, 0.018, 20.092], [1.013, 6.549, 16.572], [1.5, 8.815, 22.839], [7.914, 2.218, 19.662], [1.497, 5.317, 22.845], [2.364, 7.306, 17.922], [10.468, 3.655, 20.926], [2.972, 1.817, 24.224], [4.077, 1.71, 20.504], [9.514, 3.565, 24.6], [9.474, 1.822, 22.636], [5.314, 3.648, 20.985], [10.893, -0.012, 21.05], [4.227, 1.824, 22.64], [5.873, 8.747, 19.168], [10.885, 3.567, 23.128], [1.252, 3.682, 19.005], [8.942, 6.179, 15.818], [3.014, 2.867, 15.708], [9.662, 1.531, 20.403], [6.75, 8.816, 22.836], [2.614, 1.405, 14.386], [2.281, 5.502, 19.128], [4.226, 8.815, 22.643], [4.263, 3.566, 24.598], [9.472, 5.316, 22.643], [2.971, 5.315, 24.228], [6.67, 6.92, 19.437], [9.119, 2.609, 14.753], [10.097, 8.814, 20.27], [2.971, 8.815, 24.227], [4.364, 9.025, 20.539], [9.514, 0.069, 24.59], [9.512, 7.066, 24.602], [8.22, 8.815, 24.224], [10.687, 6.995, 21.067], [10.888, 0.067, 23.123], [7.072, 3.565, 24.649], [4.222, 5.316, 22.642], [8.222, 1.817, 24.22], [4.262, 7.066, 24.596], [5.638, 0.067, 23.125], [7.075, 0.068, 24.649], [1.822, 3.565, 24.655], [3.816, 5.352, 20.419], [8.22, 5.315, 24.226], [7.572, 5.121, 20.138], [6.518, 3.525, 19.344], [1.825, 0.068, 24.65], [1.822, 7.068, 24.659], [7.072, 7.067, 24.652], [5.204, 5.322, 18.887], [10.834, 1.919, 18.97], [2.854, 3.385, 20.317], [5.634, 3.566, 23.124], [9.474, 8.813, 22.641], [0.964, -0.028, 15.937], [5.421, 6.943, 21.032], [1.5, 1.818, 22.836], [5.635, 7.064, 23.126], [8.563, 8.436, 16.838], [9.808, 6.806, 17.503], [8.66, 7.331, 19.491], [3.308, 7.532, 19.746], [3.868, 6.165, 16.9], [6.847, 1.285, 15.137], [4.763, 3.919, 15.624], [6.885, 0.229, 18.53], [2.924, 9.373, 13.895], [10.142, 5.096, 18.647], [0.305, 5.781, 14.26], [6.236, 5.934, 15.243], [1.822, 3.965, 14.546], [2.993, 8.802, 16.71], [5.407, 5.274, 16.774], [5.139, 2.55, 12.878], [8.706, 10.2, 19.825], [0.21, 0.707, 12.708], [8.713, 0.886, 17.087], [5.269, 1.958, 18.913], [7.618, 7.684, 13.839], [2.626, 10.244, 15.591], [9.182, 9.99, 14.456], [8.572, 1.025, 15.352], [6.768, 3.6, 14.188], [1.013, 7.69, 13.195], [2.459, 9.152, 11.172], [3.6, 0.954, 16.554], [1.507, 2.475, 12.728], [7.368, 7.619, 15.719]]}, "notes_on_the_results": {"known_limit": "Where our DFT code holds a lanthanide's 4f shell in the core, it uses pslibrary's PAW files with an added f projector. That projector was set by agreement with VASP, so a repeat in VASP isn't wholly independent. "}, "run_times": ["melt and quench of 2 cells with the learned potential PET-MAD, 64 runs (170 atoms): 2,576 to 5,684 s each on 4 vCPUs (AMD EPYC, Intel Xeon).", "r²SCAN relaxation in our DFT code, 128 runs (170 atoms): 158 to 1,750 s each on 16 vCPUs (AMD EPYC, Intel Xeon).", "HSE06 single point in our DFT code, 4 runs (170 atoms): 580 to 999 s each on 16 vCPUs (AMD EPYC, Intel Xeon)."]}